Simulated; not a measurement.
{"formula": "LiSrAlF6", "space_group": "P-31c", "property": "the elastic constants, and the bulk, shear and Young's moduli", "method": {"name": "small strains, starting from the crystal as relaxed in vdW-DF-cx", "program": "VASP 6.6.1", "run_in": "vdW-DF-cx", "as_run": ["VASP strained the relaxed crystal, in vdW-DF-cx."], "in_general": "The cell is strained slightly along each independent direction, its atoms are relaxed, and the elastic constants are read from the stresses, in the ground state's own method and magnetic order. The moduli are Hill's means for a dense polycrystal at 0 K. They say how a perfect crystal gives at first, and nothing of when it yields or breaks. Our DFT code, VASP or ABINIT gives the forces and stresses, and our own scripts fit the constants to them. Outside our DFT code they also relax the atoms, and they correct VASP's stress for its cutoff."}, "notes": ["VASP strained the relaxed crystal, in vdW-DF-cx."], "caution": "Some of these results are doubtful; see the notes after them.", "values": {"bulk_modulus_in_GPa": null, "shear_modulus_in_GPa": null, "Young's_modulus_in_GPa": null}, "structure": {"cell": {"a": 5.118, "c": 10.262}, "sites": [["Li", "2c", "1/3", "2/3", 0.25], ["Sr", "2b", 0, 0, 0], ["Al", "2d", "2/3", "1/3", 0.25], ["F", "12i", 0.0303, 0.386, 0.648]], "relaxed_in": "vdW-DF-cx", "starting_structure": "a calculated one from the Materials Project"}, "notes_on_the_results": {"notes": ["Stiffness: no reliable result. Two cells with opposite strains lie on average 0.08 meV per atom lower than they would if their stress were linear in the strain, so the stresses give no reliable elastic constants. That happens where the atoms are about to shift off their places, and any strain of that kind tips them.", "A linear fit to the stresses all the same gives, in GPa, C₁₁ = 102, C₁₂ = 37.4, C₁₃ = 44.5, C₃₃ = 96.1, C₄₄ = 43.0, C₁₅ = 18.8 (atoms relaxed under strains of about 1%, x along a and y in the plane of a and b). Hill's mean of those gives a bulk modulus of 61.4 GPa and a shear modulus of 31.2 GPa. These numbers may be far off, and don't count as results."]}, "run_times": {"this_calculation": ["The learned potential PET-OMat, finite-difference Hessian to precondition DFT's relaxation, 5 runs (18 atoms): 10 to 12 s each on 4 vCPUs (AMD EPYC), summing to 55 s.", "VASP, vdW-DF-cx relaxation in a fixed cell for the elastic constants, 5 runs (18 atoms, 108 k-points): from 93 s (2 steps) to 4.5 min (3 steps) on 32 vCPUs, summing to 16 min.", "Together these used 8.8 vCPU-hours."]}}